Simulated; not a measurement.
{"material": "amorphous Ge₁₉Se₈₁", "nominal_atomic_percent": {"Ge": 19.0, "Se": 81.0}, "how_its_cells_were_made": "A learned potential (a NEP) cooled 6 melts of about 100 atoms (starting temperature 1200 K) at 0.7 K/ps, under 0.3 GPa, and another, PET-MAD, annealed them. VASP, in r²SCAN+rVV10 without spin, then relaxed each glass's atoms and volume at 0 K. The melts were cooled under a load, which was chosen to bring six trial glasses near their measured densities. So fast a quench leaves more disorder than a real glass has, and the composition may really crystallise or unmix.", "cell": "Number 4 of 6. One cell's values scatter about the glass's.", "atoms_in_the_cell": {"Ge": 19, "Se": 81}, "structure": {"method": "A learned potential's quench, last relaxed in r²SCAN+rVV10 by our DFT code.", "cubic_cell_side_angstrom": 14.737, "positions_angstrom": {"Ge": [[12.25, 10.02, 0.11], [2.45, 10.4, 10.39], [10.73, 5.27, 10.99], [2.5, 14.54, 1.85], [0.31, 3.8, 6.75], [12.64, 6.19, 7.85], [7.42, 10.27, 9.38], [6.18, 4.14, 5.28], [10.23, 8.34, 9.2], [8.23, 14.52, 1.77], [1.95, 1.59, 4.78], [6.14, 13.42, 9.96], [5.66, 4.48, 14.62], [11.37, 13.42, 14.19], [7.05, 10.16, 2.16], [11.4, 4.48, 14.39], [8.72, 3.41, 13.36], [8.57, 2.09, 4.17], [0.68, 10.51, 12.82]], "Se": [[13.24, 0.78, 6.45], [11.5, 6.27, 5.75], [6.55, 2.49, 13.57], [1.86, 3.97, 4.95], [3.39, 4.03, 0.38], [6.58, 10.42, 11.59], [4.25, 8.62, 3.51], [6.93, 8.06, 8.69], [0.73, 12.84, 13.23], [1.77, 12.26, 2.22], [12.6, 4.4, 1.7], [9.73, 7.4, 11.31], [8.06, 8.39, 3.4], [5.95, 6.25, 12.99], [1.59, 12.0, 4.52], [8.85, 8.8, 14.36], [7.68, 2.08, 1.98], [6.35, 11.98, 8.1], [13.53, 0.25, 8.72], [10.57, 2.25, 14.33], [9.75, 10.65, 9.36], [8.8, 0.81, 8.43], [14.37, 9.04, 14.35], [3.74, 8.76, 9.25], [8.87, 7.5, 7.43], [12.61, 5.11, 12.46], [10.84, 8.18, 0.76], [2.1, 0.98, 13.41], [6.75, 0.93, 9.51], [3.74, 14.46, 14.55], [2.56, 12.57, 9.36], [3.81, 0.71, 3.62], [5.49, 5.76, 6.88], [7.43, 12.61, 11.79], [6.28, 8.73, 4.89], [7.22, 0.57, 5.44], [13.47, 6.52, 2.09], [14.11, 12.71, 5.19], [2.86, 7.56, 5.99], [12.78, 13.3, 1.36], [11.63, 13.71, 9.26], [3.94, 13.66, 10.86], [10.7, 1.08, 3.91], [12.2, 8.21, 4.58], [12.51, 0.24, 12.78], [3.04, 10.07, 12.66], [6.15, 13.34, 1.86], [3.01, 3.1, 12.96], [6.53, 11.91, 3.68], [2.25, 0.66, 6.95], [13.25, 11.1, 6.66], [9.55, 13.77, 3.63], [12.57, 8.28, 8.88], [0.7, 1.29, 1.43], [10.32, 0.64, 10.27], [1.29, 2.31, 8.34], [9.08, 14.18, 14.29], [0.25, 5.83, 7.95], [11.37, 10.13, 5.65], [1.14, 6.6, 1.88], [14.69, 0.87, 3.67], [4.99, 3.91, 10.17], [13.85, 13.44, 11.61], [5.59, 2.09, 6.29], [0.1, 10.03, 10.57], [8.98, 3.65, 11.04], [3.69, 9.52, 7.01], [3.99, 4.43, 8.14], [9.23, 5.52, 14.37], [4.21, 5.72, 11.56], [8.54, 4.27, 5.04], [12.83, 3.11, 6.16], [5.02, 9.28, 1.34], [1.01, 8.66, 2.96], [12.05, 11.22, 2.14], [6.7, 5.38, 1.83], [8.32, 10.96, 0.34], [4.97, 5.0, 3.37], [11.43, 4.44, 8.89], [11.3, 11.29, 13.09], [0.69, 8.02, 5.23]]}}, "density": {"method": "The volume that VASP's r²SCAN+rVV10 gave after the learned potential's quench.", "known_error": "It was about 4% under the measured density in 32 chalcogenide glasses and films.", "g_per_cm3": 4.03}, "thermal_conductivity": {"method": "Calculated by the harmonic theory of Allen and Feldman, in r²SCAN+rVV10 without spin, by our plane-wave PAW DFT code. That relaxed the cell's atoms again at its volume, to 0.003 eV/Å, and found its force constants by perturbation theory, at 300 eV and Γ. They were interpolated to 4×4×4 wavevectors, with the long-ranged forces of the Born charges. A mode's diffusivity sums its couplings to the others by the heat flux, and we gave that sum's delta function a Gaussian's standard deviation of 0.37 meV, which is four spacings of the lower half of the modes. The modes have Bose–Einstein statistics, and the structure is frozen at every temperature. Anharmonicity, the long free paths of sound waves, any electrons' heat and a film's interfaces are left out.", "known_error": "It usually reads low, and it failed its check on changes. For about 35 chalcogenide glasses and films at room temperature, it gave a median of about 0.75 of the measured value, and 0.6 to 1.15 for eight in ten. Most bulk selenides read about 0.7, as did Ge₂Sb₂Te₅, the best-measured film, while one laboratory's films and two Te-rich glasses mostly read high. It followed the changes among bulk Ge–Ga–Se glasses, but among like tellurides it did worse than assuming none. Other temperatures are unchecked, and many such glasses soften or crystallise below 600 K.", "at_300_k_w_per_m_k": 0.125, "along_x_y_and_z_at_300_k_w_per_m_k": [0.132, 0.114, 0.128], "by_temperature_w_per_m_k": {"100 K": 0.113, "150 K": 0.119, "200 K": 0.122, "250 K": 0.124, "300 K": 0.125, "400 K": 0.126, "500 K": 0.126, "600 K": 0.126}}, "dielectric_response": {"method": "Perturbation theory in r²SCAN+rVV10 by our DFT code, on one shifted k-point, with the ions' part from the harmonic modes at Γ. One soft mode can dominate that part in a cell.", "known_error": "These weren't checked against measurements, and defect levels in a quenched cell's gap can inflate them. In 99 chalcogenide cells the electronic constant was a median 6% above that of a method in VASP, and the static one 9%.", "electronic_dielectric_constant": 6.41, "static_dielectric_constant": 8.21, "mean_born_charges_e": {"Ge": 2.26, "Se": -0.53}}, "run_times": ["r²SCAN+rVV10 relaxation, perturbation theory with a field and Allen–Feldman sums in our DFT code (100 atoms): 1,160 s on 16 vCPUs (AMD EPYC)."]}